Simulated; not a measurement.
{"formula": "Ac6OsO12", "space_group": "R-3", "property": "a calculation that gave no result", "of": {"calculation": "the phonons' Boltzmann equation", "settings": {"functional": "r2SCAN", "temperature": 300, "grain": 100}}, "method": {"name": "the phonons' Boltzmann equation, for the crystal as relaxed in r²SCAN", "program": "dft"}, "notes": ["The remaining notes are on the crystal's structure and ground state.", "The magnetic orders were compared without spin–orbit coupling, which is strong on Os, and can change which is lowest.", "r²SCAN can choose the wrong magnetic order, or give one to a crystal that really has none."], "caution": "Some of these results are doubtful; see the notes after them.", "structure": {"cell": {"a": 10.643, "c": 10.233}, "sites": [["Ac", "18f", 0.0496, 0.2554, 0.6513], ["Os", "3a", 0, 0, 0], ["O", "18f", 0.04, 0.1709, 0.8966], ["O", "18f", 0.0404, 0.229, 0.4064]], "relaxed_in": "r²SCAN", "starting_structure": "a calculated one from the Alexandria database"}, "ground_state": {"method": "r²SCAN", "program": "dft", "energy_above_hull_meV_per_atom": 12, "magnetic_order": "ferromagnetic", "kind_of_order_is_decided_in_this_method": false}, "notes_on_the_results": {"notes": ["The conductivity isn't settled, since the fitted force constants miss the cubic forces by 29.7%, where the limit is 25%. That is a failure of the fit, which in a magnet or a metal can come of the electrons changing their state as the atoms move.", "The remaining notes are on the crystal's structure and ground state.", "The magnetic order is undecided, since the lowest states are too close to rank with confidence. The spins lie 7.0 Å or more apart and hardly couple, so they would be paramagnetic at all but the lowest temperatures.", "A distortion to a lower symmetry strains the crystal by up to 0.4% and shifts atoms by up to 0.06 Å, which is averaged out in the structure that is given.", "Without a U, the gap in r²SCAN of a compound with moments on an open d shell can be several times too narrow."]}, "run_times": {"this_calculation": ["Drawing of randomly displaced supercells: 2 s on 4 vCPUs (AMD EPYC).", "r²SCAN single point, 66 runs (spin-polarised): from 9.3 min (57 atoms, 18 k-points) to 3.4 h (95 atoms, 24 k-points) on 16 vCPUs (Intel Xeon), summing to 58 h.", "r²SCAN single point, 11 runs (spin-polarised): from 10 min (57 atoms, 18 k-points) to 2.5 h (95 atoms, 16 k-points) on 32 vCPUs (Intel Xeon), summing to 15 h.", "r²SCAN single point, with its SCF unconverged, 2 runs (95 atoms, 36 k-points, spin-polarised): 1.8 to 2.7 h each on 32 vCPUs (Intel Xeon).", "r²SCAN single point, with its SCF unconverged, 8 runs (spin-polarised): from 48 min (76 atoms, 18 k-points) to 1.9 h (95 atoms, 16 k-points) on 16 vCPUs, summing to 10 h.", "r²SCAN single point, out of memory (95 atoms, 36 k-points, spin-polarised): 3 s on 32 vCPUs (Intel Xeon).", "PBEsol+U single point, 10 runs (19 atoms, spin-polarised): from 34 s (18 k-points, light settings) to 2.4 min (36 k-points) on 4 vCPUs (Intel Xeon), summing to 14 min.", "PBEsol+U single point (19 atoms, 128 k-points, spin-polarised): 1.8 min on 16 vCPUs (Intel Xeon).", "PBEsol+U search for the lowest filling of the orbitals, 2 runs (19 atoms, spin-polarised, light settings): 28 s (12 k-points) and 3.9 min (8 k-points) on 4 vCPUs (Intel Xeon).", "PBEsol+U relaxation, 2 runs (19 atoms, spin-polarised): 2.9 min (128 k-points, 2 steps) and 6.6 min (60 k-points, 12 steps) on 16 vCPUs (Intel Xeon).", "PBEsol+U single point with band energies, 3 runs (19 atoms, 128 k-points, spin-polarised): from 80 s (bands at 66 k-points) to 3.5 min (bands at 246 k-points) on 16 vCPUs (Intel Xeon), summing to 6.3 min.", "PBEsol+U DFPT permittivity and Born charges with their ground state (19 atoms, 128 k-points, 128-point k-mesh for the field's response in a reduced basis, spin-polarised): 12 min on 32 vCPUs (Intel Xeon).", "phono3py, harmonic phonons, after a fit of force constants to given forces (19 atoms, 375 q-points): 70 s on 16 vCPUs (AMD EPYC).", "Together these used 1711 vCPU-hours."]}}